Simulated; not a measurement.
{"film": "amorphous In–Zn oxide (In:Zn = 1:2)", "defect": "an oxygen vacancy", "method": "Plane-wave PAW DFT in VASP 6.6.1, with the potentials In_d, Ga_d_GW, Zn, O and H, at 450 eV, in a periodic amorphous cell of about 72 metal atoms, made self-consistent at the one k-point (¼, ¼, ¼). Each run begins with a rough one in PBEsol, which in a charged cell gives a BRMIX warning, as it starts from neutral atoms. Every run is a single point at a structure that r²SCAN relaxed in our DFT code, in a cell that a learned potential had quenched. A defect's structure is a minimum from a search about one site. It needn't be the lowest there, nor its charge the stable one. The cell has one defect for about 100 O, and a uniform background cancels any charge. Its O are matched to the perfect film's by the least movement, which also names any vacant site, and a distance from the defect is from the nearest of that site and its H. r²SCAN and LAK are meta-GGAs, and HSE06 is a screened hybrid. A quadrupole coupling, as NMR sees it, is C_Q = eQV_zz/h, where V_zz is the largest principal value in size of the electric field gradient at the nucleus, with the atoms at rest and no spin. η is that tensor's asymmetry, from 0 to 1, and near 1 the sign of C_Q means little. Q is 2.85783 for ²H, −25.58 for ¹⁷O, 772 for ¹¹⁵In, 107 for ⁷¹Ga and 122 for ⁶⁷Zn, in mb (Pyykkö, Mol. Phys. 116, 1328, 2018), the last good to 8%. The cores are frozen, so their polarisation is left out. The atoms described are any H, any hydroxyl's O, the nearest metal to any H on metal and, where electrons are trapped, the nearby metal or pair of metals whose spheres gain most s electrons in r²SCAN. Beside an H, those must also match the metals that hold the electrons in our DFT code. If that leaves no O or no metal, the most changed one is added, which is that within 4 Å whose 1s level the defect moves most, up or down. In, Ga and Zn count as bonded to O within 2.65, 2.35 and 2.5 Å, and to H within 2.45, 2.2 and 2.25, and H to O within 1.3.", "film's_making": "The film is modelled by 7 cubic, periodic and stoichiometric cells of 156 atoms, with no surface and no hydrogen of their own. A learned potential cooled each from a melt, at 10 K/ps from 1,900 to 700 K, at no pressure. 1 more of this film's cells was dropped for beginning to crystallise. r²SCAN relaxed the cells to zero pressure, though a cube keeps a shear stress of about 1 GPa, and aged them: it put a vacancy (neutral, and +2) or a proton at each O, or a hydride beside each metal atom, relaxed, undid that and relaxed again, and kept any form that was over 0.04 eV lower with no O–O or metal–metal bond. A wider search can still find lower ones. A sputtered or ALD film isn't made so, and its structure may differ.", "known_errors": "Against PySCF's r²SCAN with all electrons in 11 small molecules, the gradients at In, Ga and Zn were on average 10 to 12% too small with the usual potentials, and 2 to 4% with semicore ones, which free the next s and p shells. With either they were about 4% too small at O, and 3% too large at H. In four cells of amorphous InGaZnO₄, semicore potentials raised In's by 10%, Ga's by 9% and Zn's by 4%. No value here is corrected for that. In five defects' cells with the usual potentials, a cutoff of 600 eV or four k-points moved an element's in r²SCAN by under 1% on average. No larger cell was tried, and no second code has repeated a film.", "lab_check": "Against seven measured couplings of Zn, Ga and O in crystalline oxides and hydroxides, r²SCAN's median miss was 20%, which misses our bar of 15%, LAK's 20% and HSE06's 18%. r²SCAN's were 20 to 26% too small at three Ga, 43% at the one Zn, and up to 17% too large at three O. With semicore potentials, which we tried afterwards, its median miss was 18%. We found none at In or H, or in a film.", "series": "Quadrupole couplings: oxygen vacancies in amorphous In–Zn oxide (In:Zn = 1:2)", "cell": {"name": "cell 1, site 143", "atoms_with_no_defect": "In24 Zn48 O84", "side_Å": 12.46, "film's_density_g/cm³": 6.17}, "charge": "0", "metals_about_the_vacant_site_in_the_perfect_film": "In2Zn2", "atoms_within_4_Å_of_the_defect_or_described_below,_by_their_numbers_in_this_cell,_xyz_in_Å": "the vacant site: 0.00 0.00 0.00; In 5: -0.93 -1.70 0.33; Zn 29: -0.88 -0.06 -1.77; Zn 25: 0.04 1.81 1.06; In 21: 2.21 -0.59 0.64; O 141: 1.95 1.46 0.69; O 133: -1.31 -1.04 2.32; O 102: 1.46 -2.49 0.24; O 144: -0.82 -2.01 -1.93; O 154: 0.10 1.37 -2.59; O 136: -1.95 1.74 1.42; O 121: 2.71 -0.78 -1.66; O 110: -3.11 -1.24 0.42; Zn 31: 0.06 -0.16 3.44; Zn 56: -2.93 0.04 1.88; O 111: 1.76 -1.00 2.86; O 132: -0.05 3.52 0.19; Zn 70: 1.68 0.08 -3.10; O 143: 0.14 1.78 3.14; O 103: -2.75 -0.26 -2.51; Zn 51: -2.95 2.49 -0.04; In 16: 0.00 3.39 -1.85; O 107: -0.95 -3.82 0.39", "about_this_form": ["In r²SCAN this form's highest filled level lies over the conduction edge or within 0.3 eV of it, so in a larger cell the band may take its electrons."], "nuclei": [{"nucleus": "¹⁷O of atom 141", "is": "the most changed O within 4 Å", "neighbours_(and_how_many_O_each_metal_has)": "Zn at 1.98 Å (4 O), In at 2.06 Å (5 O), In at 2.10 Å (5 O)", "from_the_defect_Å": 2.53, "in_the_perfect_film": "In at 2.04 Å (5 O), Zn at 2.07 Å (5 O), In at 2.09 Å (6 O)", "moved_from_there_Å": 0.24, "in_the_perfect_film_in_r²SCAN": {"C_Q_MHz": 4.59, "η": 0.76}, "C_Q_MHz": {"r²SCAN": 5.66, "LAK": 5.22, "HSE06": 5.87}, "η": {"r²SCAN": 0.62, "LAK": 0.64, "HSE06": 0.62}}, {"nucleus": "¹¹⁵In of atom 5", "is": "a metal with a share of the trapped electrons", "neighbours": "O at 2.12, 2.13, 2.22, 2.28 and 2.52 Å; nearest metal Zn at 2.67 Å", "from_the_defect_Å": 1.97, "in_the_perfect_film": "O at 2.09, 2.11, 2.12, 2.18 and 2.24 Å; nearest metal Zn at 2.83 Å", "moved_from_there_Å": 0.16, "s_electrons_gained_in_r²SCAN": 0.07, "in_the_perfect_film_in_r²SCAN": {"C_Q_MHz": 218, "η": 0.61}, "C_Q_MHz": {"r²SCAN": 189, "LAK": 193, "HSE06": 204}, "η": {"r²SCAN": 0.33, "LAK": 0.26, "HSE06": 0.3}}, {"nucleus": "⁶⁷Zn of atom 29", "is": "a metal with a share of the trapped electrons", "neighbours": "O at 1.92, 1.96 and 2.02 Å; nearest metal In at 2.67 Å", "from_the_defect_Å": 1.98, "in_the_perfect_film": "O at 1.93, 1.96, 1.99 and 2.04 Å; nearest metal Zn at 2.82 Å", "moved_from_there_Å": 0.13, "s_electrons_gained_in_r²SCAN": 0.05, "in_the_perfect_film_in_r²SCAN": {"C_Q_MHz": 32.0, "η": 0.4}, "C_Q_MHz": {"r²SCAN": -26.9, "LAK": -26.8, "HSE06": -27.9}, "η": {"r²SCAN": 0.99, "LAK": 0.97, "HSE06": 0.9}}], "other_atoms_within_4_Å": {"columns": "the atom (and its neighbours), its distance from the defect in Å, C_Q in MHz in the perfect film in r²SCAN, the same here in r²SCAN, LAK and HSE06, and η here in r²SCAN", "rows": ["Zn 25 (4 O, was 5 O) 2.10 10.8 28.7 28.7 28.5 0.27", "In 21 (5 O, was 6 O) 2.37 268 -269 -267 -285 0.66", "O 133 (InZn3) 2.86 -1.67 -2.18 2.04 -2.08 0.94", "O 102 (In3Zn, was In2Zn) 2.90 3.92 3.60 3.34 3.79 0.84", "O 144 (In2Zn2) 2.90 3.31 3.64 3.31 3.66 0.74", "O 154 (InZn3) 2.94 -4.28 -4.12 -3.91 -4.38 0.87", "O 136 (InZn3) 2.98 -2.68 -1.84 -1.80 -2.01 0.93", "O 121 (In2Zn2) 3.27 1.28 -1.18 1.07 -1.27 0.94", "O 110 (InZn3) 3.37 1.40 1.40 1.33 1.45 0.77", "Zn 31 (4 O) 3.44 18.1 16.8 17.1 17.3 0.83", "Zn 56 (4 O) 3.48 22.8 22.2 22.7 22.5 0.58", "O 111 (In2Zn2) 3.51 2.15 2.06 1.86 2.23 0.47", "O 132 (InZn2) 3.52 4.78 4.81 4.46 5.04 0.42", "Zn 70 (4 O) 3.53 -20.7 20.0 20.3 20.1 0.92", "O 143 (InZn3) 3.61 2.83 2.77 2.67 2.84 0.15", "O 103 (In2Zn2) 3.73 -3.50 -3.55 -3.42 -3.71 0.46", "Zn 51 (4 O) 3.86 -18.1 -16.3 -16.6 -17.2 0.28", "In 16 (5 O) 3.86 116 102 101 110 0.21", "O 107 (InZn3) 3.95 1.30 1.26 1.26 1.30 0.70"]}, "run_times": ["r²SCAN ground state, with core levels and field gradients, in VASP, 2 runs (155 to 156 atoms): 585 to 678 s each on 16 vCPUs (AMD EPYC).", "LAK ground state, with core levels and field gradients, in VASP (155 atoms): 594 s on 16 vCPUs (Intel Xeon).", "HSE06 ground state, with core levels and field gradients, in VASP (155 atoms): 2,561 s on 16 vCPUs (AMD EPYC)."]}